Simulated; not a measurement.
{"formula": "La3SiN4F", "space_group": "Pnma", "property": "band gap under pressure", "method": {"name": "r²SCAN, from cells of slightly less and more volume with the shape and atoms relaxed, at 0 K", "program": "dft", "known_error": "In our tests of r²SCAN on nine mostly stiff crystals without moments, the gap's dE/d ln V was on average 1.0 eV from the measured one and its dE/dP 7 meV per GPa, though a soft crystal's error per GPa can be many times that."}, "notes": ["The remaining notes are on the crystal's structure and ground state.", "The gap in r²SCAN is typically 20 to 30% too narrow, by our tests."], "structure": {"cell": {"a": 9.936, "b": 7.739, "c": 6.9}, "sites": [["La", "4c", 0.0335, 0.25, 0.0861], ["La", "8d", 0.1624, 0.0253, 0.5995], ["Si", "4c", 0.3935, 0.25, 0.809], ["N", "4c", 0.2232, 0.25, 0.8731], ["N", "4c", 0.4925, 0.25, 0.0199], ["N", "8d", 0.0777, 0.5568, 0.1906], ["F", "4c", 0.2736, 0.25, 0.3378]], "relaxed_in": "r²SCAN", "starting_structure": "a calculated one from the Materials Project"}, "values": {"gap_slope_with_pressure_meV_per_GPa": 16.6, "gap_slope_with_log_volume_eV": -2.22, "least_direct_gap_slope_with_log_volume_eV": -1.31, "hydrostatic_bulk_modulus_GPa": 134}, "ground_state": {"method": "r²SCAN", "program": "dft", "energy_above_hull_meV_per_atom": 0, "band_gap_eV": 2.37, "magnetic_order": "none"}, "notes_on_the_results": {"notes": ["With 2% less and more volume (steps of 0.02 in ln V), and the shape and atoms relaxed, the pressure changes by +2.82 and −2.53 GPa, which is a bulk modulus of 134 GPa. Each 1% of volume changes a by 0.32%, b by 0.16% and c by 0.52%.", "The r²SCAN gap changes by +46 meV when squeezed and by −43 meV when stretched, so dE/d ln V is −2.22 eV and dE/dP is 16.6 meV per GPa.", "The least direct gap changes by +28 meV when squeezed and by −25 meV when stretched, so its dE/d ln V is −1.31 eV and its dE/dP is 9.8 meV per GPa."]}, "run_times": {"this_property": ["r²SCAN relaxation in a fixed cell, 6 runs (36 atoms, 72 k-points): from 30 s (3 steps) to 45 s (5 steps) on 16 vCPUs (AMD EPYC), summing to 3.8 min.", "r²SCAN single point with band energies, 3 runs (36 atoms, 24 k-points, bands at 34 k-points): 21 to 22 s each on 16 vCPUs (AMD EPYC), summing to 64 s.", "Together these used 78 vCPU-minutes."]}}